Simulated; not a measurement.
{"formula": "PbBr2", "space_group": "Pnma", "property": "effective masses", "method": {"name": "r²SCAN+rVV10 without spin–orbit coupling or phonons, as the bare bands' conductivity masses, averaged over each edge's carriers at 300 K", "program": "The DFT code and BoltzTraP2 26.3.1", "known_error": "Without spin–orbit coupling, masses in compounds of Tl, Pb, Bi, Po or At can be far off, and in our tests on two lead chalcogenides were about four times the measured ones or more."}, "notes": ["A carrier's mass is the harmonic mean over directions.", "The distance to the next band is the least at one k-point, among the states within 0.1 eV of the edge.", "Spin–orbit coupling on its heavy atoms can change the masses markedly.", "Coordinates of k are in the reciprocal axes of the conventional cell.", "The remaining notes are on the crystal's structure and ground state.", "Without spin–orbit coupling, the gap in r²SCAN+rVV10 of a halide of Tl or Pb is typically about 10% too narrow.", "With spin–orbit coupling a gap in r²SCAN+rVV10 is usually too narrow, so it needn't be nearer the real one than the gap without."], "caution": "Some of these results are doubtful; see the notes after them.", "structure": {"cell": {"a": 8.005, "b": 4.725, "c": 9.581}, "sites": [["Pb", "4c", 0.2344, 0.25, 0.0896], ["Br", "4c", 0.0172, 0.25, 0.8384], ["Br", "4c", 0.1419, 0.25, 0.4206]], "relaxed_in": "r²SCAN+rVV10", "starting_structure": "a calculated one from the Materials Project"}, "values": {"electron_mass_mₑ": 0.79, "electron_masses_by_direction_mₑ": {"along b": 0.51, "along a": 1.0, "along c": 1.1}, "electron_density_of_states_mass_mₑ": 2.0, "effective_density_of_conduction_states_at_300_K_per_cm3": 7.3e+19, "conduction_bottom_at": "near k = (0.37, 0, 0.41)", "distance_to_the_next_conduction_band_eV": 0.0, "hole_mass_mₑ": 1.9, "hole_masses_by_direction_mₑ": {"along b": 1.3, "along a": 1.9, "along c": 3.1}, "hole_density_of_states_mass_mₑ": 7.7, "effective_density_of_valence_states_at_300_K_per_cm3": 5.3e+20, "valence_top_at": "near k = (0.39, 0.45, 0.03)", "distance_to_the_next_valence_band_eV": 0.0}, "ground_state": {"method": "r²SCAN+rVV10", "program": "dft", "energy_above_hull_meV_per_atom": 0, "magnetic_order": "none"}, "notes_on_the_results": {"notes": ["With spin–orbit coupling the conduction bottom is at Γ, so the electrons' masses may differ from these."]}, "run_times": {"this_property": ["r²SCAN+rVV10 single point with band energies, 6 runs (12 atoms, 45 k-points): from 7 s (bands at 36 k-points) to 21 s (bands at 320 k-points) on 16 vCPUs (AMD EPYC), summing to 89 s.", "r²SCAN+rVV10 single point with band energies (12 atoms, 45 k-points, bands at 2 k-points): 8 s on 4 vCPUs (AMD EPYC).", "BoltzTraP2, band interpolation and Boltzmann transport (12 atoms, 12 bands, 706 irreducible k-points): 21 s on 4 vCPUs (AMD EPYC).", "Together these used 26 vCPU-minutes."]}}